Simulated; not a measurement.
{"layers_of": "PhMe", "formula": "C7H8", "series": "Only the coverage changes.", "abbreviations": {"PhMe": "toluene, C7H8"}, "face": "Mo(110)", "about": "Part of a network of reactions for the thermal atomic layer deposition of Mo on itself. The slab was cut from the crystal at rev-vdW-DF2's lattice (a = 3.149 Å), and is 6.7 Å thick, with its lowest 50% of atoms held. In rev-vdW-DF2's tests of this slab with Cl, CO and an adatom, a finer k-mesh than the energies' moved an energy of adsorption by up to 0.03 eV (1.5%), a wider cell (where the site was the same) by 0.02 eV (0.8%), and more held layers by 0.02 eV (0.9%), where the percentages are of those energies' mean size. ", "method": "Plane-wave PAW DFT in our DFT code. rev-vdW-DF2 made the structures and vibrations, from starts that learned potentials proposed, and r²SCAN+rVV10, optB88-vdW and RPBE are single points on those structures. optB88-vdW is close kin to rev-vdW-DF2, so their agreement shows little. RPBE has no dispersion, so it binds large fragments too weakly, to the slab and to each other. A star marks what is adsorbed. Energies are electronic, with no zero-point energy unless they say so. PET-MAD ran with D3 dispersion. The slab is Mo64, with its lowest 32 atoms held, in a cell of 1.12 nm² by 25 Å, with a dipole correction. Its k-mesh is 2×2 shifted for structures and 3×3 for energies, which are extrapolated from a Gaussian smearing of 0.2 eV. Each energy had a search for lower electronic states. rev-vdW-DF2's also tested for a magnet, and the other methods have spin only where it found one. Each layer is the lowest that was found with every copy whole and touching the slab, and with no atom of the slab over about 1.8 Å from its site. It has to repeat with the cell, so an order that doesn't fit is missed. Copies may not come within bonding distance, of about 1.25 single bonds, except by metal, Si or B atoms, or as bare P. Nothing here tests a layer against breaking up, or against a compound of the film. The cell holds only a few copies, and some counts can't pack evenly in it. So where the binding jumps, and by how much, depends on the cell as well as on the ligand. ", "known_errors": ["Against 9 binding energies of H, O and small molecules on Ru, Rh and Ir, derived from measurements, the mean absolute error was 0.33 eV (29% of the mean size) in rev-vdW-DF2, 0.49 (43%) in r²SCAN+rVV10, 0.33 (29%) in optB88-vdW and 0.29 (25%) in RPBE. In rev-vdW-DF2, all of them were too strong. RPBE's error is mostly that of NH₃ and two alkanes, which it binds too weakly or not at all. In rev-vdW-DF2, 7 differences between them of over 0.2 eV (0.61 on average) were 25% off, and 100% had the right sign. So rev-vdW-DF2 missed our pass mark (0.2 eV and 25%, with differences under 50% off and 85% right in sign). Trends between faces are barely tested. No measured case had a halogen, a precursor or a large ligand, or was on Mo or a compound.", "Against the 7 densest layers seen in vacuum on Ru and Rh, the mean absolute error was 0.10 of a layer (17% of the mean size) in rev-vdW-DF2, 0.14 (23%) in r²SCAN+rVV10, 0.10 (17%) in optB88-vdW and 0.08 (14%) in RPBE. Ours end where one more molecule binds by under 30 kT, partly at assumed temperatures, and Cl's and Br's were 56% and 31% too dense in rev-vdW-DF2, though slow sticking may limit the measured ones. Against 2 measured falls of binding with coverage on Ru, the mean absolute error was 0.18 eV (41% of the mean size) in rev-vdW-DF2, 0.15 (34%) in r²SCAN+rVV10, 0.18 (40%) in optB88-vdW and 0.07 (16%) in RPBE. So rev-vdW-DF2 met our pass mark (20% in the layers, and 0.2 eV and 50% in the falls). No measured case was of a large ligand, or on Mo or a compound.", "For 42 random fragments and faces, a search twice as long from another seed differed by 0.010 eV a copy on average over 216 counts (4% of their mean change with coverage), and 0.24 at worst, where no atom of the slab had moved by over 0.8 Å. Where one had, it was 0.037 eV a copy on average over 69 counts (11% of their mean change with coverage), and 0.23 at worst.", "In 54 random cases with no spin in the narrower cells, VASP's r²SCAN+rVV10 gave the changes in a copy's mean energy with coverage within 0.011 eV of this program's on average (2.4% of their mean size), and 0.05 eV at worst."], "search": "At each count the learned potential PET-MAD began 48 to 96 relaxations, of ordered and random arrangements and of changes to the lowest. Another learned potential also ranked the lowest, with short anneals. DFT relaxed up to 5 of each count, and a lower one may exist.", "reaction": "PhMe(g) → PhMe*", "how_to_read": "A further copy's energy is the mean for those added since the row before. Structures have z from the clean slab's highest atom, and leave out H. Distances between copies leave out H.", "clean_face_in_rev-vdW-DF2": {"sides_Å": [[10.91, 0.0], [-3.64, 10.28]], "repeats_of_its_smallest_cell": 16, "work_function_eV": 4.84, "highest_atoms_Å": "Mo 0.00 0.00 -2.14; Mo -0.91 2.57 -2.14; Mo -1.82 5.14 -2.14; Mo -2.73 7.71 -2.14; Mo 2.73 0.00 -2.14; Mo 1.82 2.57 -2.14; Mo 0.91 5.14 -2.14; Mo 0.00 7.71 -2.14; Mo 5.45 0.00 -2.14; Mo 4.54 2.57 -2.14; Mo 3.64 5.14 -2.14; Mo 2.73 7.71 -2.14; Mo 8.18 0.00 -2.14; Mo 7.27 2.57 -2.14; Mo 6.36 5.14 -2.14; Mo 5.45 7.71 -2.14; Mo 0.91 1.28 0.00; Mo 0.00 3.86 0.00; Mo -0.91 6.43 0.00; Mo -1.82 9.00 0.00; Mo 3.64 1.29 0.00; Mo 2.73 3.86 0.00; Mo 1.82 6.43 0.00; Mo 0.91 9.00 0.00; Mo 6.36 1.29 0.00; Mo 5.45 3.86 0.00; Mo 4.54 6.43 0.00; Mo 3.64 9.00 0.00; Mo 9.09 1.29 0.00; Mo 8.18 3.86 0.00; Mo 7.27 6.43 0.00; Mo 6.36 9.00 0.00"}, "layers": [{"copies": 1, "per_nm²": 0.9, "each_further_copy_eV": {"rev-vdW-DF2": -2.58, "r²SCAN+rVV10": -2.87, "optB88-vdW": -2.39, "RPBE": -0.81, "range": "2.06 eV, 95% of their mean size (0.48 eV without RPBE)", "signs": "agree"}, "in_rev-vdW-DF2": {"copies_by_their_bonds": {"C to 1 Mo (×3); C to 2 Mo (×2); C to 3 Mo": 1}, "bonds_to_the_slab_Å": {"C–Mo": "2.18 to 2.64"}, "mean_bader_charge_e": -0.96, "work_function_eV": 4.11, "largest_move_of_a_slab_atom_Å": 0.15, "structure_Å": "C 9.97 8.36 3.19; C 8.97 9.07 2.32; C 9.05 10.54 2.22; C 7.89 11.38 2.26; C 6.59 10.75 2.02; C 6.43 9.32 2.26; C 7.62 8.51 2.21"}}, {"copies": 2, "per_nm²": 1.8, "each_further_copy_eV": {"rev-vdW-DF2": -2.41, "r²SCAN+rVV10": -2.69, "optB88-vdW": -2.25, "RPBE": -0.47, "range": "2.22 eV, 114% of their mean size (0.44 eV without RPBE)", "signs": "agree"}, "mean_of_all_copies_eV": {"rev-vdW-DF2": -2.49, "r²SCAN+rVV10": -2.78, "optB88-vdW": -2.32, "RPBE": -0.64}, "in_rev-vdW-DF2": {"copies_by_their_bonds": {"C to 1 Mo (×3); C to 2 Mo (×2); C to 3 Mo": 2}, "bonds_to_the_slab_Å": {"C–Mo": "2.18 to 2.63"}, "to_the_nearest_other_copy_Å": "3.78", "mean_bader_charge_e": -1.05, "work_function_eV": 3.7, "largest_move_of_a_slab_atom_Å": 0.16, "structure_Å": "C 9.05 3.24 3.22; C 8.05 3.94 2.33; C 8.14 5.41 2.22; C 6.98 6.25 2.26; C 5.68 5.63 2.01; C 5.52 4.20 2.26; C 6.70 3.39 2.22; C 1.78 8.38 3.22; C 0.78 9.09 2.33; C 0.86 10.55 2.22; C -0.30 11.40 2.26; C -1.59 10.77 2.01; C -1.75 9.34 2.26; C -0.57 8.53 2.22"}}, {"copies": 3, "per_nm²": 2.7, "each_further_copy_eV": {"rev-vdW-DF2": -0.95, "r²SCAN+rVV10": -1.24, "optB88-vdW": -0.77, "RPBE": 1.55, "range": "2.79 eV, 247% of their mean size (0.47 eV without RPBE)", "signs": "differ, but only by RPBE's"}, "mean_of_all_copies_eV": {"rev-vdW-DF2": -1.98, "r²SCAN+rVV10": -2.26, "optB88-vdW": -1.8, "RPBE": 0.09}, "in_rev-vdW-DF2": {"copies_by_their_bonds": {"C to 1 Mo (×2); C to 2 Mo (×4)": 1, "C to 1 Mo (×3); C to 2 Mo (×3)": 1, "C to 1 Mo (×2); C to 2 Mo (×3); C to 3 Mo": 1}, "bonds_to_the_slab_Å": {"C–Mo": "2.17 to 2.70"}, "to_the_nearest_other_copy_Å": "3.21 to 3.22", "mean_bader_charge_e": -1.2, "work_function_eV": 3.31, "largest_move_of_a_slab_atom_Å": 0.28, "structure_Å": "C 1.85 2.27 3.16; C 0.92 1.44 2.32; C -0.43 1.93 2.15; C -1.59 1.06 2.29; C -1.35 -0.38 2.14; C 0.01 -0.92 2.14; C 1.13 0.02 2.15; C 0.90 10.15 3.55; C 1.08 9.12 2.46; C 2.46 8.83 2.05; C 2.93 7.42 2.06; C 1.95 6.37 2.26; C 0.55 6.69 2.04; C 0.11 8.09 2.24; C 8.36 5.94 3.32; C 7.50 5.29 2.25; C 6.15 5.89 2.13; C 5.00 4.98 2.14; C 5.18 3.56 2.23; C 6.48 3.00 1.99; C 7.66 3.83 2.26"}}, {"copies": 4, "per_nm²": 3.6, "each_further_copy_eV": {"rev-vdW-DF2": 1.16, "r²SCAN+rVV10": 0.83, "optB88-vdW": 1.35, "RPBE": 4.08, "range": "3.25 eV, 175% of their mean size (0.52 eV without RPBE)", "signs": "agree"}, "mean_of_all_copies_eV": {"rev-vdW-DF2": -1.19, "r²SCAN+rVV10": -1.49, "optB88-vdW": -1.02, "RPBE": 1.09}, "in_rev-vdW-DF2": {"copies_by_their_bonds": {"C to 1 Mo (×3); C to 2 Mo; C to 3 Mo; H to 1 Mo": 4}, "bonds_to_the_slab_Å": {"C–Mo": "2.11 to 2.45", "H–Mo": "2.07"}, "to_the_nearest_other_copy_Å": "2.97", "mean_bader_charge_e": -1.14, "work_function_eV": 2.93, "largest_move_of_a_slab_atom_Å": 0.17, "structure_Å": "C -1.87 2.57 3.95; C -1.67 3.50 2.78; C -0.35 3.86 2.36; C -0.07 5.28 2.09; C -1.14 6.21 2.15; C -2.43 5.63 1.78; C -2.73 4.31 2.39; C 1.76 7.71 3.94; C 1.97 8.65 2.78; C 3.28 9.00 2.36; C 3.56 10.42 2.09; C 2.50 11.36 2.16; C 1.21 10.77 1.78; C 0.90 9.45 2.39; C -3.69 7.71 3.95; C -3.49 8.65 2.78; C -2.17 9.00 2.36; C -1.89 10.42 2.09; C -2.96 11.36 2.15; C -4.25 10.77 1.78; C -4.55 9.45 2.39; C 3.58 2.57 3.95; C 3.79 3.51 2.78; C 5.10 3.86 2.36; C 5.38 5.28 2.09; C 4.32 6.22 2.16; C 3.02 5.63 1.78; C 2.72 4.31 2.39"}}], "denser_layers": "The search stopped once further copies bound over 3.5 eV more weakly than a lone one on PET-MAD. Beyond 3 in the cell further copies are unbound against PhMe(g) in every method, so those rows are forced packings. A real layer may saturate well before that.", "whether_the_methods_agree_on_further_copies": {"margin_eV": 0.05, "on_each_member's_sign": {"agree": 3, "disagree": 1}, "on_each_pair's_order": {"agree": 6, "disagree": 0}}, "run_times": ["a search for a fragment's layers with the learned potential PET-MAD (139 atoms): 1,954 s on 16 vCPUs (AMD EPYC).", "anneals by molecular dynamics, and relaxations with a learned potential, and not DFT, 4 runs (79 to 124 atoms): 40 to 73 s each on one shared H100.", "relaxations with a learned potential, and not DFT, 4 runs (79 to 124 atoms): 1 to 4 s each on one shared H100.", "rev-vdW-DF2 relaxation of a slab in our DFT code, 19 runs (64 to 124 atoms): 29 to 398 s each on 16 vCPUs (AMD EPYC).", "rev-vdW-DF2 single point on a slab in our DFT code, with a search for lower electronic states, 6 runs (64 to 124 atoms): 20 to 455 s each on 16 vCPUs (AMD EPYC).", "r²SCAN+rVV10 single point on a slab in our DFT code, with a search for lower electronic states, 5 runs (64 to 124 atoms): 166 to 305 s each on 16 vCPUs (AMD EPYC).", "optB88-vdW single point on a slab in our DFT code, with a search for lower electronic states, 5 runs (64 to 124 atoms): 41 to 97 s each on 16 vCPUs (AMD EPYC).", "RPBE single point on a slab in our DFT code, with a search for lower electronic states, 5 runs (64 to 124 atoms): 45 to 80 s each on 16 vCPUs (AMD EPYC)."]}